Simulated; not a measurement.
{"formula": "TiSnO4", "space_group": "I-4m2", "property": "shifts of the vibrations at Γ with pressure", "method": {"name": "harmonic modes at Γ, from force constants by perturbation theory in r²SCAN, in cells with 2% less and more volume, with the shape and atoms relaxed", "program": "The DFT code, with our own scripts for the modes and their slopes", "known_error": "In our tests on 14 insulators without moments, half of 62 measured slopes, all under 10 cm⁻¹ per GPa, were met within 0.4, and nine in ten within 1.1."}, "notes": ["A Grüneisen parameter is −d ln ν/d ln V, and a slope is that times the frequency over the bulk modulus, both at zero pressure and 0 K.", "In our tests, two codes' Grüneisen parameters differed by up to 0.15 for lines above 170 cm⁻¹, and mostly by up to 0.4 for those from 90 to 150, and none under 90 was compared. For a line near 90 cm⁻¹ that pressure softens fast, they were −5.9 and −4.4.", "Polar modes are taken at their transverse frequencies.", "The values leave out spin–orbit coupling.", "The remaining notes are on the crystal's structure and ground state.", "The gap in r²SCAN is typically 20 to 30% too narrow, by our tests."], "structure": {"cell": {"a": 3.853, "c": 10.197}, "sites": [["Ti", "2a", 0, 0, 0], ["Sn", "2c", 0, 0.5, 0.25], ["O", "4e", 0, 0, 0.1954], ["O", "4f", 0, 0.5, 0.0424]], "relaxed_in": "r²SCAN", "starting_structure": "a calculated one from the Alexandria database"}, "values": {"highest_mode_slope_cm-1_per_GPa": 6.9, "highest_mode_gruneisen_parameter": 1.63, "least_gruneisen_parameter_of_modes_from_50_cm-1": -0.92, "modes": [{"frequency_cm-1": 100, "symmetry": "E", "allowed_in": "Raman and infrared", "gruneisen_parameter": 11.8, "slope_cm-1_per_GPa": 6.4, "kinetic_energy_and_motion": "Ti 75%, Sn 20%; stretches Ti–O"}, {"frequency_cm-1": 194, "symmetry": "E", "allowed_in": "Raman and infrared", "gruneisen_parameter": -0.92, "slope_cm-1_per_GPa": -1.0, "kinetic_energy_and_motion": "O 99%"}, {"frequency_cm-1": 262, "symmetry": "E", "allowed_in": "Raman and infrared", "gruneisen_parameter": 0.21, "slope_cm-1_per_GPa": 0.3, "kinetic_energy_and_motion": "O 78%, Sn 19%"}, {"frequency_cm-1": 332, "symmetry": "B2", "allowed_in": "Raman and infrared", "gruneisen_parameter": 1.01, "slope_cm-1_per_GPa": 1.8, "kinetic_energy_and_motion": "Sn 48%, O 28%, Ti 24%; stretches Sn–O"}, {"frequency_cm-1": 438, "symmetry": "B2", "allowed_in": "Raman and infrared", "gruneisen_parameter": 1.34, "slope_cm-1_per_GPa": 3.2, "kinetic_energy_and_motion": "Ti 55%, O 45%; stretches Ti–O"}, {"frequency_cm-1": 439, "symmetry": "E", "allowed_in": "Raman and infrared", "gruneisen_parameter": 2.34, "slope_cm-1_per_GPa": 5.5, "kinetic_energy_and_motion": "O 96%; stretches Ti–O"}, {"frequency_cm-1": 479, "symmetry": "A1", "allowed_in": "Raman", "gruneisen_parameter": 0.89, "slope_cm-1_per_GPa": 2.3, "kinetic_energy_and_motion": "O 100%; stretches Sn–O"}, {"frequency_cm-1": 528, "symmetry": "B2", "allowed_in": "Raman and infrared", "gruneisen_parameter": 0.9, "slope_cm-1_per_GPa": 2.6, "kinetic_energy_and_motion": "O 99%; stretches Sn–O"}, {"frequency_cm-1": 557, "symmetry": "A1", "allowed_in": "Raman", "gruneisen_parameter": 0.91, "slope_cm-1_per_GPa": 2.7, "kinetic_energy_and_motion": "O 100%; stretches Ti–O"}, {"frequency_cm-1": 780, "symmetry": "E", "allowed_in": "Raman and infrared", "gruneisen_parameter": 1.63, "slope_cm-1_per_GPa": 6.9, "kinetic_energy_and_motion": "O 95%; stretches Sn–O"}], "bulk_modulus_GPa": 185, "percent_change_of_axes_for_1_percent_of_volume": {"a": 0.26, "c": 0.48}}, "ground_state": {"method": "r²SCAN", "program": "dft", "energy_above_hull_meV_per_atom": 82, "magnetic_order": "none"}, "notes_on_the_results": {"notes": ["A separate calculation of its harmonic spectrum, by frozen waves, found no imaginary mode at its own wavevectors.", "The remaining notes are on the crystal's structure and ground state.", "Another structure of this formula, one from the Materials Project in space group Cmmm, lies 56 meV per atom below the crystal."]}, "run_times": {"this_property": ["r²SCAN relaxation in a fixed cell, 7 runs (6 atoms, 512 k-points): from 9 s (1 step) to 15 s (4 steps) on 4 vCPUs (AMD EPYC), summing to 84 s.", "r²SCAN DFPT Γ-point phonons with their ground state, 3 runs (6 atoms, 147 k-points): 29 to 31 s each on 4 vCPUs (Intel Xeon), summing to 89 s.", "Together these used 12 vCPU-minutes."]}}